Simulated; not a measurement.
{"formula": "MgSnF6", "space_group": "R-3", "property": "band gap", "method": {"name": "HSE06, without phonons or spin–orbit coupling, but for the values that name the coupling", "program": "dft"}, "notes": ["The change that spin–orbit coupling makes to the gap is from HSE06 made self-consistent with it."], "caution": "The crystal's structure or ground state is in some doubt; see the notes after the results.", "values": {"band_gap_eV": 7.8, "gap_type": "direct", "valence_top_at": "Γ", "conduction_bottom_at": "Γ", "least_direct_gap_eV": 7.8, "band_gap_with_spin_orbit_eV": 7.79, "least_direct_gap_with_spin_orbit_eV": 7.79}, "structure": {"cell": {"a": 5.194, "c": 13.744}, "sites": [["Mg", "3a", 0, 0, 0], ["Sn", "3b", 0, 0, 0.5], ["F", "18f", -0.0006, 0.3875, 0.7503]], "relaxed_in": "r²SCAN", "starting_structure": "a calculated one from the Materials Project"}, "ground_state": {"method": "r²SCAN", "program": "dft", "energy_above_hull_meV_per_atom": 0, "band_gap_eV": 6.32, "band_gap_with_spin_orbit_eV": 6.31, "magnetic_order": "none"}, "notes_on_the_results": {"notes": ["The remaining notes are on the crystal's structure and ground state.", "Learned potentials relaxed some other structures of this formula and put them higher, and DFT didn't calculate them, so one may still be lower."], "on_the_method": {"known_error": "In our tests on 19 halides to which it gave over 6 eV, HSE06 was 2 eV narrower than the measured gap on average."}}, "run_times": {"this_property": ["HSE06 single point, 2 runs (8 atoms): 7 s (4×4×4 k-mesh) and 9 s (50 k-points) on 16 vCPUs (AMD EPYC).", "HSE06+SOC single point (8 atoms, 50 k-points): 19 s on 16 vCPUs (AMD EPYC).", "Together these used 9.3 vCPU-minutes."]}}